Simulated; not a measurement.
{"formula": "NaH", "space_group": "Fm-3m", "property": "relaxed structure and formation energy", "method": {"name": "r²SCAN", "program": "dft", "known_error": "On compounds other than oxides and halides in our tests, it missed measured formation enthalpies by 0.06 eV per atom and volumes by 1.6% on average. Its competing phases and elements may have used any of our builds. Put on one zero, their energies agreed within 0.13 meV per atom in nine of ten, but about one magnetic run in fifty ended in another state."}, "notes": ["A learned potential took the relaxation's first steps, and DFT finished it. No distortion of lower symmetry was looked for, except any that an order of spins or orbitals brings, so the crystal may be unstable against one.", "The hull is built from a list of measured and predicted phases of these elements, in the same method. Most of those were relaxed by a learned potential and then loosely by DFT, which in a few left the potential's cell as it was.", "The formation energy leaves out zero-point energy, which matters with so much hydrogen.", "The formation energy is relative to bcc Na and H₂ molecules.", "The list of phases keeps few compounds that are far from stable, so others may well be bound, and the lowest mixture would then be lower.", "The gap in r²SCAN is typically 20 to 30% too narrow, by our tests."], "caution": "Some of these results are doubtful; see the notes after them.", "structure": {"cell": {"a": 4.796}, "sites": [["Na", "4a", 0, 0, 0], ["H", "4b", 0.5, 0.5, 0.5]], "relaxed_in": "r²SCAN", "before_relaxation": {"source": "a measured one from the Crystallography Open Database", "space_group": "Fm-3m", "cell": {"a": 4.88}, "sites": [["Na", "4a", 0, 0, 0], ["H", "4b", 0.5, 0.5, 0.5]]}}, "values": {"formation_energy_eV_per_atom": -0.288, "energy_above_hull_meV_per_atom": 0, "cohesive_energy_eV_per_atom": 1.99, "band_gap_eV": 4.4, "gap_is_direct": false, "least_direct_gap_eV": 5.26, "density_g_per_cm3": 1.45, "volume_Å3_per_atom": 13.79, "magnetic_order": "none", "dimensions_of_bonding": 3, "is_polar": false, "nearest_neighbours_Å": {"Na–H": 2.4}, "neighbours": {"Na": "6 H at 2.40 Å [NaH₆ octahedron]", "H": "6 Na at 2.40 Å"}, "shortest_distances_of_other_pairs_Å": {"Na–Na": 3.39}, "lowest_mixture_of_other_formulas": [{"formula": "H2", "share_of_atoms": 0.5}, {"formula": "Na", "share_of_atoms": 0.5}], "energy_above_that_mixture_meV_per_atom": -288}, "measured": ["Measured at an unlisted temperature: a = 4.880 Å (Wyckoff, Crystal Structures, volume 1, 1963; COD 9008680). The relaxed volume is 5.1% smaller.", "The measured enthalpy of formation is −0.292 eV per atom, at 298 K, from a table of selected values, taken here to be of the form with space group Fm-3m (assessed by Wagman et al., NBS Technical Note 270-8, 1981).", "The measured bulk modulus is 19.4 ± 2 GPa, at room temperature, by high-pressure X-ray diffraction (Duclos et al., Physical Review B, 1987).", "The measured isotropic chemical shift of its H atoms is 3.7 ppm, relative to tetramethylsilane, by solid-state NMR, on a commercial sample of 95% purity (Franco et al., Journal of Physical Chemistry C, 2013).", "A measured enthalpy of formation is usually for about 298 K, and from the elements in their standard states. It includes zero-point motion and the heat that the compound and its elements take up from 0 K, which a calculated formation energy leaves out.", "Measured: cohesive energy 1.98 eV per atom.", "Measured: cohesive energy 91.7 kcal/mol, or 1.99 eV per atom (atomization energy per formula unit).", "Measured: cohesive energy 91.7 kcal/mol (atomization energy per formula unit).", "Measured: density 1.38 g/cm³ (rock salt, direct determination).", "Measured: density 1.36 g/cm³ (298 K).", "Measured: density 1.39 g/cm³ (298 K).", "Measured: formation enthalpy -56.3 kJ/mol, or -0.292 eV per atom (at 298 K, from a table of selected values).", "Measured: formation enthalpy -56 kJ/mol (298 K, calorimetry).", "Measured: formation enthalpy -56.275 kJ/mol (298.15 K).", "Measured: volume 14.53 Å³/atom (diffraction)."], "notes_on_the_results": {"notes": ["Its volume ends 5% smaller than in the measured structure from which it began, which is beyond the usual error.", "Through its 6 H, Na shares edges with 12 Na, and corners with 6 Na (Na–H–Na 180°).", "Learned potentials relaxed some other structures of this formula and put them higher, and DFT didn't calculate them. The nearest is in space group Pm-3m, and is estimated to lie about 150 meV per atom higher.", "The relaxed crystal is itself among the listed phases, one from the Materials Project, and the Materials Project or the COD lists a sample in its space group.", "No moments survive from a start with parallel spins.", "The band gap is indirect, from W to L. The least direct gap lies at L."]}, "run_times": {"relaxation_and_ground_state": ["r²SCAN single point, 2 runs (2 atoms): 3 s (7×7×7 k-mesh, spin-polarised) and 3 s (11×11×11 k-mesh) on 4 vCPUs (AMD EPYC).", "r²SCAN relaxation (2 atoms, 7×7×7 k-mesh, 4 steps): 4 s on 4 vCPUs (AMD EPYC).", "r²SCAN single point with band energies, 2 runs (2 atoms, 7×7×7 k-mesh): 3 s (bands at 6 k-points) and 5 s (bands at 74 k-points) on 4 vCPUs (AMD EPYC).", "Together these used 72 vCPU-seconds."]}}